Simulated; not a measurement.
{"material": "an amorphous solid of 20.0% As, 80.0% Se by atoms", "nominal_atomic_percent": {"As": 20.0, "Se": 80.0}, "how_its_cells_were_made": "A learned potential (a NEP) cooled 6 melts of about 100 atoms (starting temperature 1200 K) at 0.7 K/ps, under 0.3 GPa, and another, PET-MAD, annealed them. VASP, in r²SCAN+rVV10 without spin, then relaxed each glass's atoms and volume at 0 K. The melts were cooled under a load, which was chosen to bring six trial glasses near their measured densities. So fast a quench leaves more disorder than a real glass has, and the composition may really crystallise or unmix.", "cells": 6, "density": {"method": "The volume that VASP's r²SCAN+rVV10 gave after the learned potential's quench.", "known_error": "It was about 4% under the measured density in 32 chalcogenide glasses and films.", "g_per_cm3": 4.28}, "thermal_conductivity": {"method": "Calculated by the harmonic theory of Allen and Feldman, in r²SCAN+rVV10 without spin, by our plane-wave PAW DFT code. That relaxed each cell's atoms again at its volume, to 0.003 eV/Å, and found its force constants by perturbation theory, at 300 eV and Γ. They were interpolated to 4×4×4 wavevectors, with the long-ranged forces of the Born charges. A mode's diffusivity sums its couplings to the others by the heat flux, and we gave that sum's delta function a Gaussian's standard deviation of 0.35 to 0.36 meV, which is four spacings of the lower half of the modes. The modes have Bose–Einstein statistics, and the structure is frozen at every temperature. Anharmonicity, the long free paths of sound waves, any electrons' heat and a film's interfaces are left out.", "known_error": "It usually reads low, and it failed its check on changes. For about 35 chalcogenide glasses and films at room temperature, it gave a median of about 0.75 of the measured value, and 0.6 to 1.15 for eight in ten. Most bulk selenides read about 0.7, as did Ge₂Sb₂Te₅, the best-measured film, while one laboratory's films and two Te-rich glasses mostly read high. It followed the changes among bulk Ge–Ga–Se glasses, but among like tellurides it did worse than assuming none. Other temperatures are unchecked, and many such glasses soften or crystallise below 600 K.", "numerical_tests": "In tests on about ten chalcogenide cells, another k-point moved the value at 300 K by up to 4%, and the recommended 500 eV by about 1% at most. Leaving out the Born charges' forces lowered it by 2 to 6%. VASP's force constants, with our own sum, gave 7% more in one cell. Twice the atoms moved GeSe₂'s by −1 ± 3%.", "cautions": ["Some of these results are doubtful; see the notes after them."], "at_300_k_w_per_m_k": 0.138, "its_standard_error_over_the_cells": 0.002, "by_cell_at_300_k_w_per_m_k": {"1": 0.141, "2": 0.132, "3": 0.146, "4": 0.132, "5": 0.143, "6": 0.135}, "thermal_diffusivity_at_300_k_mm2_per_s": 0.106, "by_temperature_w_per_m_k": {"100 K": 0.126, "150 K": 0.133, "200 K": 0.136, "250 K": 0.137, "300 K": 0.138, "400 K": 0.139, "500 K": 0.14, "600 K": 0.14}, "notes_on_the_results": {"cautions": ["In cells 1 and 3, some interpolated modes away from Γ are imaginary, and are left out."]}}, "minimum_thermal_conductivity": {"method": "Cahill and Pohl's formula, for comparison, with the speeds of sound from Voigt's averages of VASP's r²SCAN+rVV10 elastic constants. For those a learned potential proposed how the ions follow a strain.", "known_error": "It reads high. For about 35 chalcogenides, the value at 300 K was a median 1.3 times the measured one, and 1.1 to 2.1 for eight in ten. Such cells' Young's moduli average about 14% under the measured ones, so the speeds are probably a little low.", "longitudinal_and_transverse_speeds_km_per_s": [1.99, 1.04], "at_300_k_w_per_m_k": 0.23, "at_high_temperature_w_per_m_k": 0.23}, "thermodynamics": {"method": "Our harmonic sums over the same r²SCAN+rVV10 modes of our DFT code, at constant volume.", "known_error": "They weren't checked against measurements. They leave out anharmonicity, expansion, the glass transition and the configurational entropy.", "heat_capacity_j_per_g_k": {"100 K": 0.228, "150 K": 0.268, "200 K": 0.288, "250 K": 0.298, "300 K": 0.304, "400 K": 0.31, "500 K": 0.313, "600 K": 0.315}, "vibrational_entropy_at_300_k_j_per_k_and_mole_of_atoms": 43.6, "zero_point_energy_mev_per_atom": 25.0}, "vibrations": {"method": "Our sums over the same harmonic r²SCAN+rVV10 modes and Allen–Feldman diffusivities of our DFT code, with the cells pooled. A participation ratio is 1 where all atoms share a mode's energy equally.", "known_error": "They weren't checked against measurements. In four cells of various glasses, VASP's wavenumbers agreed within about 5 cm⁻¹ (root mean square). So small a cell describes the lowest band poorly, and overstates a localised mode's participation ratio.", "columns": ["per cent of the modes", "their mean diffusivity in mm²/s", "per cent of the conductivity at 300 K", "their mean participation ratio at Γ", "per cent of the infrared intensity at Γ, by the Born charges of every cell"], "by_wavenumber_per_cm": {"0 to 20": [3.9, 0.378, 14.6, 0.43, 0.3], "20 to 40": [11.1, 0.25, 27.3, 0.49, 1.3], "40 to 60": [11.9, 0.177, 20.8, 0.48, 2.3], "60 to 80": [10.2, 0.129, 12.8, 0.43, 4.0], "80 to 100": [9.4, 0.094, 8.6, 0.38, 4.2], "100 to 120": [8.4, 0.072, 5.8, 0.33, 4.1], "120 to 140": [6.4, 0.036, 2.2, 0.23, 3.0], "140 to 160": [2.2, 0.009, 0.2, 0.1, 1.3], "160 to 180": [0.5, 0.008, 0.0, 0.04, 3.5], "180 to 200": [1.3, 0.013, 0.2, 0.06, 7.3], "200 to 220": [6.0, 0.026, 1.4, 0.14, 25.7], "220 to 240": [8.6, 0.032, 2.4, 0.19, 19.8], "240 to 260": [9.0, 0.023, 1.8, 0.19, 11.6], "260 to 280": [9.7, 0.021, 1.7, 0.16, 8.9], "280 to 300": [1.3, 0.005, 0.0, 0.05, 2.3], "300 to 320": [0.1, 0.001, 0.0, 0.02, 0.4], "320 to 340": [0.1, 0.0, 0.0, 0.03, 0.1]}}, "dielectric_response": {"method": "Perturbation theory in r²SCAN+rVV10 by our DFT code, on one shifted k-point, with the ions' part from the harmonic modes at Γ. One soft mode can dominate that part in a cell, so these are medians over every cell.", "known_error": "These weren't checked against measurements, and defect levels in a quenched cell's gap can inflate them. In 99 chalcogenide cells the electronic constant was a median 6% above that of a method in VASP, and the static one 9%. In cell 6, the program warned that the k-points may be too few for this response.", "electronic_dielectric_constant": 7.9, "static_dielectric_constant": 10.6, "mean_born_charges_e": {"As": 1.7, "Se": -0.42}}, "run_times": ["melt and quench on a learned NEP in LAMMPS, and an anneal on PET-MAD-S 1.6, 6 runs (100 atoms): 959 to 1,161 s each on 4 vCPUs (AMD EPYC).", "r²SCAN+rVV10 relaxation, perturbation theory with a field and Allen–Feldman sums in our DFT code, 6 runs (100 atoms): 1,161 to 1,526 s each on 16 vCPUs (AMD EPYC)."]}